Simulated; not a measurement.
{"formula": "Sn5Te6", "space_group": "R-3m", "property": "Mössbauer parameters", "of": {"nucleus": "119Sn"}, "method": {"name": "r²SCAN+rVV10", "program": "dft", "known_error": "In our tests its isomer shifts missed 27 measured ones by 0.12 mm/s on average, and its splittings were typically a quarter off, and too large for tin(II)."}, "notes": ["The parameters are for atoms at rest. Velocities are for the γ ray of 23.87 keV. The splitting has the sign of eQVzz, for the excited level's tabulated quadrupole moment Q of −132 mb (Stone, IAEA, INDC(NDS)-0833, 2021). A site's number counts its element's sites in the structure's order.", "The isomer shift is against CaSnO₃ or SnO₂, from the density at the nucleus by a straight line that is fitted to the measured shifts of 27 sites. How well it ranks similar crystals hasn't been tested.", "Spin–orbit coupling is left out, which can move the gradients at and beside Sn and Te. In our tests it moved some heavy elements' by next to nothing, and Bi's in Bi₂Se₃ by over half."], "caution": "Some of these results are doubtful; see the notes after them.", "structure": {"cell": {"a": 4.34, "c": 64.353}, "sites": [["Sn", "3a", 0, 0, 0], ["Sn", "6c", 0, 0, 0.2744], ["Sn", "6c", 0, 0, 0.4524], ["Te", "6c", 0, 0, 0.0855], ["Te", "6c", 0, 0, 0.1897], ["Te", "6c", 0, 0, 0.3617]], "relaxed_in": "r²SCAN+rVV10", "starting_structure": "a calculated one, made by putting other elements into a structure from the Materials Project or the Crystallography Open Database and relaxing it with the learned potential PET-OMat"}, "values": {"sites": {"Sn1": {"isomer_shift_mm_per_s": 3.14, "quadrupole_splitting_mm_per_s": 0.03}, "Sn2": {"isomer_shift_mm_per_s": 3.13, "quadrupole_splitting_mm_per_s": 0.08, "Vzz_1e21_V_per_m2": -0.93, "asymmetry": 0, "Vzz_axis": "along c"}, "Sn3": {"isomer_shift_mm_per_s": 2.95, "quadrupole_splitting_mm_per_s": 0.11, "Vzz_1e21_V_per_m2": -1.28, "asymmetry": 0, "Vzz_axis": "along c"}}, "mean_isomer_shift_mm_per_s": 3.06}, "ground_state": {"method": "r²SCAN+rVV10", "program": "dft", "energy_above_hull_meV_per_atom": 0, "magnetic_order": "none"}, "notes_on_the_results": {"notes": ["At Sn1, a coarser mesh of k-points changes the quadrupole splitting by 0.01 mm/s.", "So its gradient, in 10²¹ V/m², isn't given as a value: Vzz = −0.41 along c and η = 0.", "At Sn3, a coarser mesh of k-points changes the quadrupole splitting by 0.01 mm/s.", "By Löwdin's projections, Sn1's valence shell holds 1.79 s and 2.08 p electrons, of which the p orbital along the axis of Vzz holds 0.70 electrons, and the two across it 0.69 each on average; Sn2's valence shell holds 1.79 s and 2.09 p electrons, of which the p orbital along the axis of Vzz holds 0.71 electrons, and the two across it 0.69 each on average; Sn3's valence shell holds 1.75 s and 2.12 p electrons, of which the p orbital along the axis of Vzz holds 0.74 electrons, and the two across it 0.69 each on average. These counts move charge from anions to cations, so they compare only between sites with like neighbours, and to about 0.03 electron. In our tests an imbalance of under 0.2 electron followed the gradient poorly. In a few test crystals an s electron was worth about +3.6 mm/s of shift, and a p electron −0.4."]}, "run_times": {"this_property": ["r²SCAN+rVV10 single point with electric field gradients, 2 runs (11 atoms): 9 s (361 k-points) and 11 s (625 k-points) on 16 vCPUs (AMD EPYC).", "r²SCAN+rVV10 single point (11 atoms, 361 k-points): 13 s on 16 vCPUs (AMD EPYC).", "Together these used 8.8 vCPU-minutes."]}}